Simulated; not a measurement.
{"formula": "C13H10CuN2O4", "space_group": "P2_1", "property": "band gap", "method": {"name": "HSE06, without phonons or spin–orbit coupling", "program": "dft", "known_error": "In our tests on nine magnetic oxides of copper, HSE06's gap was always wider than the measured one, by 1.4 eV on average."}, "notes": ["The least direct gap is taken within one spin.", "HSE06's band edges were sought on its k-mesh, at points where the ground state's bands lie at or near their edges, and where its own levels pointed to a narrower gap. So a place that symmetry doesn't fix is usually taken from those bands, and is only rough.", "Excitations within a partly filled d shell can absorb light far below this gap.", "Coordinates of k are in the reciprocal axes of the conventional cell.", "The remaining notes are on the crystal's structure and ground state.", "r²SCAN binds monovalent Cu in oxides too weakly against divalent Cu and the metal, by about 0.1 eV for each Cu atom in our test against measurement. So it makes Cu₂O unstable against CuO and Cu, though the real one is stable.", "r²SCAN+rVV10 can choose the wrong magnetic order, or give one to a crystal that really has none."], "caution": "The crystal's structure or ground state is in some doubt; see the notes after the results.", "values": {"band_gap_eV": 3.76, "gap_type": "between opposite spins", "valence_top_at": "zone-boundary point k = (0, 0, 0.5)", "conduction_bottom_at": "near k = (0.5, 0.43, −0.5)", "least_direct_gap_eV": 3.97, "least_direct_gap_at": "Γ", "sizes_of_the_largest_moments_within_atomic_spheres_μB": {"Cu": 0.77}}, "structure": {"cell": {"a": 6.635, "b": 6.072, "c": 14.333, "beta": 97.74}, "sites": [["N", "2a", 0.1088, 0, 0.1148], ["N", "2a", 0.1789, 0.1164, 0.2744], ["H", "2a", 0.0547, 0.2451, 0.0137], ["H", "2a", 0.1193, 0.552, 0.1289], ["H", "2a", 0.1656, 0.7951, 0.2305], ["H", "2a", 0.1908, 0.4511, 0.3018], ["H", "2a", 0.2754, 0.8665, 0.5785], ["H", "2a", 0.274, 0.3313, 0.7557], ["H", "2a", 0.354, 0.6469, 0.701], ["H", "2a", 0.3234, 0.257, 0.9267], ["H", "2a", 0.4082, 0.572, 0.8725], ["H", "2a", 0.386, 0.8773, 0.9859], ["Cu", "2a", 0.2319, 0.967, 0.4165], ["C", "2a", 0.0832, 0.1456, 0.5696], ["C", "2a", 0.0953, 0.2114, 0.0884], ["C", "2a", 0.1281, 0.3826, 0.1525], ["C", "2a", 0.1519, 0.9642, 0.2068], ["C", "2a", 0.1677, 0.3273, 0.2469], ["C", "2a", 0.2795, 0.0282, 0.6127], ["C", "2a", 0.3095, -0.0062, 0.7171], ["C", "2a", 0.3044, 0.1656, 0.7813], ["C", "2a", 0.3468, 0.7802, 0.7511], ["C", "2a", 0.3333, 0.1233, 0.8774], ["C", "2a", 0.3775, 0.7384, 0.8473], ["C", "2a", 0.3695, 0.9099, 0.9109], ["C", "2a", 0.449, 0.1565, 0.5731], ["O", "2a", 0.0178, 0.7474, 0.3764], ["O", "2a", 0.0393, 0.1367, 0.4811], ["O", "2a", 0.4314, 0.7695, 0.3708], ["O", "2a", 0.4541, 0.1444, 0.4855]], "relaxed_in": "r²SCAN+rVV10", "starting_structure": "a measured one from the Crystallography Open Database"}, "ground_state": {"method": "r²SCAN+rVV10", "program": "dft", "energy_above_hull_meV_per_atom": 238, "band_gap_eV": 1.55, "magnetic_order": "ferromagnetic", "kind_of_order_is_decided_in_this_method": false}, "notes_on_the_results": {"notes": ["The valence top is in the majority spin, and the conduction bottom in the other.", "The remaining notes are on the crystal's structure and ground state.", "The magnetic order is undecided, since the lowest states are too close to rank with confidence."]}, "run_times": {"this_property": ["HSE06 single point with band energies (60 atoms, 18 k-points, bands at 7 k-points, spin-polarised): 2.3 min on 32 vCPUs (AMD EPYC)."]}}